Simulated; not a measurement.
{"formula": "InSb2Se3", "space_group": "P-3m1", "property": "phonon spectrum", "method": {"name": "harmonic phonons by finite displacements in r²SCAN+rVV10", "program": "The DFT code for the forces and phonopy 4.13 for the interpolation, with our own scripts for the force constants and sums", "known_error": "In our tests on crystals that r²SCAN makes metals without moments, the entropy at 298 K was typically 2% from the measured one and at worst 13% too low (13 crystals), the highest optical frequency at Γ, without any longitudinal shift, typically 4% and at worst 14% (14), and the zone's boundary wasn't tested."}, "notes": ["The force constants are from frozen waves at 4 distinct wavevectors, on a superlattice that is at least 8 Å across. One 10.5 Å across wasn't run, since it might have passed our limits on one calculation's memory, time or number of runs. The softest waves were calculated again with more k-points.", "The electrons are smeared by 0.15 eV, which weakens any anomaly that comes from the Fermi surface.", "The sums over the modes are given whether or not the crystal survives to each temperature, and leave out anharmonicity, thermal expansion and the electrons' part.", "The k-points can move a metal's low modes far: in our tests a denser mesh raised one by half in one metal, and made a large imaginary one real in another.", "An instability that the Fermi surface causes between the calculated wavevectors could be missed, as could a weak one to a uniform strain.", "The Debye temperature is that of a Debye spectrum with the same mean frequency, and can lie far from the usual one, which rests on the sound waves.", "The values leave out spin–orbit coupling.", "The remaining notes are on the crystal's structure and ground state.", "The ground state's two gaps alone don't show whether spin–orbit coupling has inverted the bands."], "caution": "Some of these results are doubtful; see the notes after them.", "structure": {"cell": {"a": 4.046, "c": 23.286}, "sites": [["In", "2c", 0, 0, 0.1202], ["Sb", "2d", "1/3", "2/3", 0.2771], ["Sb", "2d", "1/3", "2/3", 0.5349], ["Se", "2c", 0, 0, 0.3428], ["Se", "2d", "1/3", "2/3", 0.0649], ["Se", "2d", "1/3", "2/3", 0.8024]], "relaxed_in": "r²SCAN+rVV10", "starting_structure": "a calculated one, made by putting other elements into a structure from the Materials Project or the Crystallography Open Database and relaxing it with the learned potential PET-OMat"}, "values": {"has_imaginary_modes": null, "highest_frequency_cm-1": 206, "optical_frequencies_at_gamma_cm-1": [16, 16, 18, 18, 24, 29, 38, 38, 40, 40, 70, 70, 70, 70, 80, 83, 137, 137, 137, 137, 152, 159, 164, 164, 168, 168, 169, 169, 184, 197, 201, 201, 206], "frequencies_at_zone_boundary_cm-1": {"A": [8, 8, 8, 8, 13, 16, 22, 22, 32, 37, 37, 41, 41, 70, 70, 71, 71, 79, 83, 137, 137, 137, 137, 156, 158, 164, 164, 168, 168, 169, 169, 188, 196, 201, 201, 206], "M": [40, 46, 46, 47, 48, 51, 64, 65, 66, 69, 69, 70, 71, 82, 82, 95, 96, 103, 104, 127, 127, 131, 131, 148, 149, 163, 168, 171, 172, 172, 175, 185, 186, 188, 191, 192], "L": [43, 43, 46, 47, 50, 51, 63, 66, 67, 69, 69, 70, 71, 82, 82, 96, 96, 103, 104, 127, 127, 131, 131, 148, 148, 163, 168, 171, 171, 173, 175, 185, 186, 188, 191, 192]}, "dispersion_cm-1": {"(ζ, 0, 0)": {"ζ = 0": [0, 0, 0, 16, 16, 18, 18, 24, 29, 38, 38, 40, 40, 70, 70, 71, 71, 80, 83, 137, 137, 137, 137, 152, 159, 164, 164, 168, 168, 169, 169, 184, 197, 201, 201, 206], "ζ = 1/4*": [17, 26, 29, 36, 38, 44, 55, 55, 56, 57, 63, 70, 73, 90, 91, 96, 97, 112, 113, 121, 121, 132, 133, 139, 144, 165, 167, 171, 172, 175, 176, 180, 180, 183, 187, 192], "ζ = 1/2": [40, 46, 46, 47, 48, 51, 64, 65, 66, 69, 69, 70, 71, 82, 82, 95, 96, 103, 104, 127, 127, 131, 131, 148, 149, 163, 168, 171, 172, 172, 175, 185, 186, 188, 191, 192]}, "(ζ, ζ, 0)": {"ζ = 0": [0, 0, 0, 16, 16, 18, 18, 24, 29, 38, 38, 40, 40, 70, 70, 71, 71, 80, 83, 137, 137, 137, 137, 152, 159, 164, 164, 168, 168, 169, 169, 184, 197, 201, 201, 206], "ζ = 1/3*": [35, 38, 45, 45, 59, 59, 68, 68, 76, 80, 83, 83, 83, 110, 110, 115, 115, 118, 118, 120, 121, 127, 127, 135, 135, 154, 154, 167, 173, 173, 174, 178, 181, 181, 187, 187], "ζ = 1/2": [40, 46, 46, 47, 48, 51, 64, 65, 66, 69, 69, 70, 71, 82, 82, 95, 96, 103, 104, 127, 127, 131, 131, 148, 149, 163, 168, 171, 172, 172, 175, 185, 186, 188, 191, 192]}, "(0, 0, ζ)": {"ζ = 0": [0, 0, 0, 16, 16, 18, 18, 24, 29, 38, 38, 40, 40, 70, 70, 71, 71, 80, 83, 137, 137, 137, 137, 152, 159, 164, 164, 168, 168, 169, 169, 184, 197, 201, 201, 206], "ζ = 1/4*": [4, 4, 7, 13, 13, 20, 20, 21, 31, 37, 37, 41, 41, 70, 70, 71, 71, 80, 83, 137, 137, 137, 137, 154, 159, 164, 164, 168, 168, 169, 169, 186, 197, 201, 201, 206], "ζ = 1/2": [8, 8, 8, 8, 13, 16, 22, 22, 32, 37, 37, 41, 41, 70, 70, 71, 71, 79, 83, 137, 137, 137, 137, 156, 158, 164, 164, 168, 168, 169, 169, 188, 196, 201, 201, 206]}}, "density_of_states": {"bin_width_cm-1": 20, "percent_of_modes": [2, 7, 14, 14, 8, 10, 11, 4, 18, 11, 0]}, "mean_frequency_cm-1": 112, "mean_frequency_by_element_cm-1": {"In": 102, "Sb": 102, "Se": 122}, "debye_temperature_of_the_mean_frequency_K": 215, "widest_gap_cm-1": 0, "zero_point_energy_meV_per_atom": 20.8, "vibrational_free_energy_meV_per_atom": {"50 K": 19, "100 K": 12, "200 K": -17, "298 K": -58, "600 K": -226, "1000 K": -510}, "vibrational_entropy_J_per_K_mol_atoms": {"50 K": 8.5, "100 K": 19.7, "200 K": 34.8, "298 K": 44.4, "600 K": 61.5, "1000 K": 74.2}, "isochoric_heat_capacity_J_per_K_mol_atoms": {"50 K": 12.2, "100 K": 19.7, "200 K": 23.4, "298 K": 24.2, "600 K": 24.8, "1000 K": 24.9}, "isochoric_specific_heat_at_298_K_J_per_g_K": 0.244, "mean_on_site_force_constant_N_per_m": {"In": 95, "Sb": 98, "Se": 79}, "rms_displacement_along_one_axis_at_298_K_Å": null, "rms_displacement_along_one_axis_at_0_K_Å": null, "rms_displacement_by_axis_at_298_K_Å": null}, "ground_state": {"method": "r²SCAN+rVV10", "program": "dft", "energy_above_hull_meV_per_atom": 26, "magnetic_order": "none"}, "notes_on_the_results": {"notes": ["No mode is imaginary at the wavevectors that were calculated. Between them the interpolation dips to 3i cm⁻¹ in a few modes, which is probably its own error.", "The zone's boundary is listed only where a wave doubles the cell. The softest mode there has 59% of its kinetic energy on Sb and 34% on Se, and moves the atoms mostly perpendicular to c. Sb moves furthest.", "The spectrum has no gap wider than 6 cm⁻¹.", "The displacements are unsettled and may be far off, and the sums at 50 to 200 K are less sure than the rest, since they rest on the longest waves, which the interpolation makes too soft.", "A mode at Γ or on the zone's boundary is too soft, beside the calculation's noise, to be sure of its frequency or that it's real.", "It's calculated as a metal, without LO–TO splitting, so if the real crystal has a gap, the top of each band of modes may be too low.", "The dispersion's lines are in the reciprocal axes of the conventional cell, and run from Γ up to the wave that doubles the primitive cell. A point with * is interpolated, which is least sure for the lowest branches, and can make a real mode imaginary. On a superlattice under 10 Å across, a low mode with * can be off by half or more, as one was in our test of HfVGe. Here the interpolation may well make the lowest modes too soft.", "The remaining notes are on the crystal's structure and ground state.", "The ground state's bands, in r²SCAN+rVV10, touch or overlap only slightly, and that functional can close a real gap."]}, "run_times": {"this_property": ["r²SCAN+rVV10 single point, 50 runs: from 8 s (12 atoms, 288 k-points) to 4.6 min (24 atoms, 512 k-points) on 16 vCPUs, summing to 71 min.", "phonopy, phonon spectrum and thermal properties from given force constants (12 atoms): 3 s on 4 vCPUs (Intel Xeon).", "phonopy, phonon density of states from given force constants (12 atoms): 3 s on 4 vCPUs (Intel Xeon).", "phonopy, phonon dispersion from given force constants (12 atoms): 2 s on 4 vCPUs (Intel Xeon).", "Together these used 19 vCPU-hours."]}}